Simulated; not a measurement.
{"formula": "RaNiAtO6", "space_group": "C2", "property": "orbital make-up of the electronic states", "method": {"name": "r²SCAN+U (U = 2.4 eV on Ni), with Löwdin's projections of the states", "program": "our DFT code", "known_error": "In our tests on eleven compounds of Cr to Ni, VASP's U, which acts on other orbitals than our DFT code's, gave the d states 1 to 9 points more of the valence edge, in one made the lowest empty state another band's, and moved the d states' centre up by up to 0.4 eV and the anion's p down by up to 0.6 in the five where those were compared, while another choice of orbitals often changes a share by 10 to 60% of itself."}, "notes": ["Our DFT code projects the states on free atoms' orbitals, made orthogonal by Löwdin's method, and our own script averages over energy, so counts and shares are approximate.", "A shell's centre is the mean energy of the middle 80% of its filled states, over all its element's atoms, and its marks are the means around their 10% and 90% points. Its count includes its share of the bonds, so a formally empty shell has one too.", "What a shell has below the lowest energy that is counted, as in the 2s bands of N, O and F, is left out, so its count can be short.", "Energies are from the valence-band top, and states are counted down to −12 eV. A shell may have gaps between its marks, so its centre is a mean and needn't be a level. Weight in a distant band can pull a mark far out, and the centre too.", "The U lowers the filled states of the shell that it acts on and raises the empty ones, so these figures depend on its size.", "The shares of the highest filled and the lowest empty state are means over any states that are degenerate with them. Those within 0.3 eV can differ, since a flatter band nearby can outweigh that state.", "The rest of the states lies in shells that aren't named, such as most elements' outer s, or in no orbital, as between the atoms. Most metals' empty p shells aren't projected on, so their neighbours' counts and shares take in part of that weight.", "The empty d shell of Ra is projected on for the shares, and not for the counts.", "The d shell of Ra is wide enough to take in part of the neighbours' states, so its weight in the filled states can be too high.", "These states are calculated without spin–orbit coupling, which would split At 6p.", "The remaining notes are on the crystal's structure and ground state.", "Nearly all the compounds of At and Ra from which the hull is built are copies of like elements' compounds, so a missing competing phase is likelier than usual.", "Spin–orbit coupling, left out unless a result names it, is strong in At. In our r²SCAN tests it raised four astatides' formation energies by 0.2 eV per At atom, lowered KAtF₄'s by as much, and narrowed the astatides' gaps by up to 0.9 eV.", "In our tests on oxides, the gap in r²SCAN with a U missed measured ones by 0.5 eV on average, and was about as often too wide as too narrow.", "r²SCAN+U can choose the wrong magnetic order, or give one to a crystal that really has none."], "caution": "The crystal's structure or ground state is in some doubt; see the notes after the results.", "values": {"filled_shells": {"Ni 3d": {"electrons_per_atom": 8.0, "centre_eV": -3.34, "lower_mark_eV": -5.4, "upper_mark_eV": -1.0}, "At 6p": {"electrons_per_atom": 1.5, "centre_eV": -5.78, "lower_mark_eV": -6.3, "upper_mark_eV": -3.4}, "O 2p": {"electrons_per_atom": 4.9, "centre_eV": -2.57, "lower_mark_eV": -5.6, "upper_mark_eV": -1.0}}, "shares_within_0.3_eV_of_the_valence_band_top_percent": {"O 2p": 76, "Ni 3d": 20, "Ra 6d": 1, "the rest": 3}, "shares_within_0.3_eV_of_the_conduction_band_bottom_percent": {"O 2p": 57, "Ni 3d": 34, "Ra 6d": 2, "At 6p": 1, "the rest": 7}, "shares_of_the_highest_filled_state_percent": {"O 2p": 76, "Ni 3d": 20, "Ra 6d": 1, "the rest": 2}, "shares_of_the_lowest_empty_state_percent": {"O 2p": 51, "Ni 3d": 39, "Ra 6d": 2, "At 6p": 2, "the rest": 5}, "other_spins_edge_below_the_valence_band_top_eV": 0.6, "other_spins_edge_above_the_conduction_band_bottom_eV": 0.18, "top_and_bottom_have_opposite_spins": false}, "structure": {"cell": {"a": 5.35, "b": 8.942, "c": 6.034, "beta": 91.74}, "sites": [["Ra", "2a", 0, 0, 0], ["Ni", "2b", 0, 0.6759, 0.5], ["At", "2b", 0, 0.3401, 0.5], ["O", "4c", 0.1185, 0.5197, 0.6811], ["O", "4c", 0.1868, 0.8191, 0.6757], ["O", "4c", 0.1879, 0.2067, 0.7041]], "relaxed_in": "r²SCAN+U (U = 2.4 eV on Ni)", "starting_structure": "a guess, made by putting other elements into another crystal's structure, with its cell estimated from like compounds, by learned potentials and a fit to DFT's volumes"}, "ground_state": {"method": "r²SCAN+U", "program": "our DFT code", "energy_above_hull_meV_per_atom": 69, "magnetic_order": "ferromagnetic", "kind_of_order_is_decided_in_this_method": false}, "notes_on_the_results": {"notes": ["The remaining notes are on the crystal's structure and ground state.", "The crystal's relaxation began in space group P312 with 9 atoms in the primitive cell, and didn't keep that symmetry.", "The magnetic order is undecided, since the lowest states are too close to rank with confidence.", "The gap depends on the order: in r²SCAN+U and on the same k-points, another state, with opposed spins and no net moment, has a gap that is 0.10 eV wider.", "The electrons with a U may settle in several states, and this is the lowest that a search found in this cell."]}, "run_times": {"this_property": ["Our DFT code, r²SCAN+U single point with density of states, 2 runs (9 atoms, 245 k-points, 1,296-point k-mesh for the density of states, spin-polarised): 98 s to 2.1 min each on 16 vCPUs (Intel Xeon).", "Of these, the runs added for the analysis of the shells (methods run: r²SCAN+U) used 34 vCPU-minutes.", "Of these, the runs added for the analysis of the band edges (methods run: r²SCAN+U) used 26 vCPU-minutes.", "A calculation may also rest on runs that weren't added for it."]}}